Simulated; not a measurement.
{"formula": "C26H32N8O6S2", "space_group": "P-1", "property": "effective masses", "method": {"name": "r²SCAN+rVV10 without spin–orbit coupling or phonons, as the bare bands' conductivity masses, averaged over each edge's carriers at 300 K", "program": "The DFT code and BoltzTraP2 26.3.1"}, "notes": ["A carrier's mass is the harmonic mean over directions.", "The distance to the next band is the least at one k-point, among the states within 0.1 eV of the edge.", "A density-of-states mass gives the effective density of states at 300 K, and can lie under the conductivity mass where a band isn't parabolic.", "Values are capped at 50 mₑ. A heavier mass is only rough, and the interpolation's noise can make it far too light.", "Coordinates of k are in the reciprocal axes of the conventional cell.", "The remaining notes are on the crystal's structure and ground state.", "In a crystal of molecules, the gap in r²SCAN+rVV10 was typically 35 to 45% narrower than by G₀W₀ in our tests."], "caution": "Some of these results are doubtful; see the notes after them.", "values": {"electron_mass_mₑ": 19, "electron_masses_by_direction_mₑ": {"at 3° from [110]": 6.9, "along [1−10]": "over 50", "normal to the ab plane": "over 50"}, "electron_density_of_states_mass_mₑ": 12, "effective_density_of_conduction_states_at_300_K_per_cm3": 1e+21, "conduction_bottom_at": "zone-boundary point k = (0, 0, 0.5)", "distance_to_the_next_conduction_band_eV": 0.01, "hole_mass_mₑ": 25, "hole_masses_by_direction_mₑ": {"at 23° from b": 12, "at 16° from [011]": 38, "at 13° from the normal to the bc plane": "over 50"}, "hole_density_of_states_mass_mₑ": 13, "effective_density_of_valence_states_at_300_K_per_cm3": 1.2e+21, "valence_top_at": "zone-boundary point k = (0.5, 0, 0)", "distance_to_the_next_valence_band_eV": 0.0}, "structure": {"cell": {"a": 7.655, "b": 8.003, "c": 12.461, "alpha": 91.64, "beta": 95.03, "gamma": 104.96}, "sites": [["C", "2i", 0.0021, 0.2656, 0.3509], ["C", "2i", 0.0453, 0.7376, 0.9772], ["C", "2i", 0.0673, 0.7249, 0.0886], ["C", "2i", 0.0784, 0.9068, 0.6892], ["C", "2i", 0.0907, 0.6089, 0.6619], ["C", "2i", 0.1295, 0.3186, 0.0736], ["C", "2i", 0.2385, 0.3853, 0.9122], ["C", "2i", 0.2495, 0.7745, 0.1514], ["C", "2i", 0.2567, 0.9475, 0.742], ["C", "2i", 0.2674, 0.6522, 0.7137], ["C", "2i", 0.3495, 0.8221, 0.7535], ["C", "2i", 0.3934, 0.8417, 0.4532], ["C", "2i", 0.4216, 0.1378, 0.4868], ["H", "2i", 0.0289, 0.4769, 0.6312], ["H", "2i", 0.051, 0.1534, 0.7044], ["H", "2i", 0.1418, -0.0041, 0.3561], ["H", "2i", 0.1384, 0.2988, 0.3916], ["H", "2i", 0.1594, 0.787, 0.9313], ["H", "2i", 0.1571, 0.3159, 0.1603], ["H", "2i", 0.2584, 0.8823, 0.2094], ["H", "2i", 0.2696, 0.6659, 0.1979], ["H", "2i", 0.287, 0.8054, 0.5084], ["H", "2i", 0.3211, 0.0803, 0.7704], ["H", "2i", 0.358, 0.811, 0.0987], ["H", "2i", 0.3167, 0.1113, 0.543], ["H", "2i", 0.3699, 0.7424, 0.3878], ["H", "2i", 0.4174, 0.2552, 0.4454], ["H", "2i", 0.4877, 0.8551, 0.7916], ["H", "2i", 0.5108, 0.5085, 0.9046], ["O", "2i", 0.2937, 0.3451, 0.6631], ["O", "2i", 0.3832, -0.0003, 0.4054], ["O", "2i", 0.4226, 0.427, 0.2799], ["N", "2i", 0.0112, 0.9696, 0.3227], ["N", "2i", 0.0763, 0.3348, 0.8557], ["N", "2i", 0.2731, 0.3824, 0.0196], ["N", "2i", 0.3896, 0.4473, 0.8583], ["S", "2i", 0.387, 0.4972, 0.7295]], "relaxed_in": "r²SCAN+rVV10", "starting_structure": "a measured one from the Crystallography Open Database"}, "ground_state": {"method": "r²SCAN+rVV10", "program": "dft", "energy_above_hull_meV_per_atom": 222, "magnetic_order": "none"}, "notes_on_the_results": {"notes": ["Electrons, whose edge lies at the zone-boundary point k = (0, 0, 0.5): 6.90 mₑ at 3° from [110], 66 along [1−10] and over 1700 normal to the ab plane, with a harmonic mean of 18.7. Their density-of-states mass, with all bands and valleys, is 11.7 mₑ. At the edge's own wavevector, the next band lies 0.18 eV higher. Among the states within 0.1 eV of the edge, that vertical distance falls to about 0.01 eV.", "Holes, whose edge lies at the zone-boundary point k = (0.5, 0, 0): 12.2 mₑ at 23° from b, 37.9 at 16° from [011] and 96 at 13° from the normal to the bc plane, with a harmonic mean of 25.2. Their density-of-states mass, with all bands and valleys, is 13.1 mₑ. At the edge's own wavevector, the next band lies 0.04 eV lower. Among the states within 0.1 eV of the edge, that vertical distance falls to zero.", "A check of the slopes at some points suggests that the interpolation makes the holes about 8% too heavy."], "on_the_method": {"known_error": "We have no test on crystals of molecules or on bands as narrow as its electrons' and holes', whose masses depend strongly on the functional, and whose real carriers often hop as small polarons."}}, "run_times": {"this_property": ["r²SCAN+rVV10 single point with band energies, 5 runs (74 atoms, 18 k-points): from 6 s (bands at 1 k-point) to 2.0 min (bands at 192 k-points) on 16 vCPUs, summing to 5.9 min.", "BoltzTraP2, band interpolation and Boltzmann transport (74 atoms, 4 bands, 198 irreducible k-points): 3 s on 4 vCPUs (AMD EPYC).", "Together these used 94 vCPU-minutes."]}}